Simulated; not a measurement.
{"formula": "SrFeO3", "space_group": "C222_1", "property": "band gap and magnetic moments under pressure", "method": {"name": "r²SCAN+U (U = 2.5 eV on Fe), from cells of slightly less and more volume with the shape and atoms relaxed, at 0 K", "program": "dft", "known_error": "In our tests of r²SCAN on nine mostly stiff crystals without moments, the gap's dE/d ln V was on average 1.0 eV from the measured one and its dE/dP 7 meV per GPa, though a soft crystal's error per GPa can be many times that, and those tests say nothing of a magnet's slopes."}, "notes": ["The remaining notes are on the crystal's structure and ground state.", "In our tests on oxides, the gap in r²SCAN with a U missed measured ones by 0.5 eV on average, and was about as often too wide as too narrow.", "r²SCAN+U can choose the wrong magnetic order, or give one to a crystal that really has none."], "caution": "Some of these results are doubtful; see the notes after them.", "structure": {"cell": {"a": 5.483, "b": 9.486, "c": 9.289}, "sites": [["Sr", "4a", 0.0202, 0, 0], ["Sr", "4b", 0, 0.3346, 0.25], ["Fe", "8c", 0.0145, 0.3344, 0.8877], ["O", "4a", 0.5465, 0, 0], ["O", "4b", 0, 0.8182, 0.25], ["O", "8c", 0.2235, 0.247, 0.4798], ["O", "8c", 0.2315, 0.4134, 0.7222]], "relaxed_in": "r²SCAN+U (U = 2.5 eV on Fe)", "starting_structure": "a guess, made by putting other elements into another crystal's structure, and relaxing or resizing it with learned potentials"}, "values": {"gap_slope_with_pressure_meV_per_GPa": -35.1, "gap_slope_with_log_volume_eV": 4.11, "least_direct_gap_slope_with_log_volume_eV": 3.81, "log_moment_slope_with_log_volume": 0.28, "hydrostatic_bulk_modulus_GPa": 117}, "measured": ["Measured on SrFeO3 (Pm-3m): bulk modulus 146 GPa."], "ground_state": {"method": "r²SCAN+U", "program": "dft", "energy_above_hull_meV_per_atom": 47, "band_gap_eV": 0.16, "magnetic_order": "antiferromagnetic"}, "notes_on_the_results": {"notes": ["With 1% less and more volume (steps of 0.01 in ln V), and the shape and atoms relaxed, in the same magnetic order, the pressure changes by +1.20 and −1.14 GPa, which is a bulk modulus of 117 GPa. Each 1% of volume changes a by 0.35%, b by 0.30% and c by 0.35%.", "The r²SCAN+U gap changes by −42 meV when squeezed and by +40 meV when stretched, so dE/d ln V is 4.11 eV and dE/dP is −35.1 meV per GPa.", "The least direct gap changes by −39 meV when squeezed and by +38 meV when stretched, so its dE/d ln V is 3.81 eV and its dE/dP is −32.6 meV per GPa.", "The integral of the spin density's size, which is 0.82 μB per atom, changes by −0.28% when squeezed and by +0.28% when stretched, so d ln m/d ln V is 0.28.", "Its elastic constants didn't settle whether the structure is mechanically stable, and these results are for it with its symmetry kept.", "The remaining notes are on the crystal's structure and ground state.", "The crystal lies 47 meV per atom above another structure of this formula, one from the Materials Project in space group Pm-3m."]}, "run_times": {"this_property": ["r²SCAN+U relaxation in a fixed cell, 6 runs (20 atoms, 180 k-points, spin-polarised): from 28 s (1 step) to 2.1 min (6 steps) on 16 vCPUs, summing to 7.3 min.", "r²SCAN+U single point with band energies, 3 runs (20 atoms, 180 k-points, bands at 167 k-points, spin-polarised): 58 to 61 s each on 16 vCPUs, summing to 3.0 min.", "Together these used 2.7 vCPU-hours."]}}